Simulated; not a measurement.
{"formula": "BaRh(BO3)2", "space_group": "R-3", "property": "altermagnetism and spin splitting", "method": {"name": "r²SCAN", "program": "dft", "known_error": "Its classing of a given order agreed with a second analysis for all 137 antiferromagnets in our tests, so it is as sure as the calculated order and structure."}, "notes": ["These values belong to the calculated collinear order, which may well not be the real one, and another order would have others.", "The remaining notes are on the crystal's structure and ground state.", "r²SCAN can choose the wrong magnetic order, or give one to a crystal that really has none."], "caution": "The crystal's structure or ground state is in some doubt; see the notes after the results.", "values": {"is_altermagnet": false, "largest_spin_moment_within_a_sphere_μB": 0.5}, "structure": {"cell": {"a": 4.943, "c": 17.58}, "sites": [["Ba", "3a", 0, 0, 0], ["Rh", "3b", 0, 0, 0.5], ["B", "6c", 0, 0, 0.2264], ["O", "18f", 0.0306, 0.4253, 0.899]], "relaxed_in": "r²SCAN", "starting_structure": "a calculated one from the Alexandria database"}, "ground_state": {"method": "r²SCAN", "program": "dft", "energy_above_hull_meV_per_atom": 94, "magnetic_order": "antiferromagnetic"}, "notes_on_the_results": {"notes": ["In the calculated order, spins are opposed in 2/3 of the Rh–Rh pairs at 4.94 Å and in 2/3 at 6.52 Å. The real crystal's pattern can be another.", "It isn't an altermagnet, since a translation takes one spin's atoms to the other's, which makes the two spins' bands the same at every k-point. None of the orders that were searched is one.", "The remaining notes are on the crystal's structure and ground state.", "A distortion to a lower symmetry strains the crystal by up to 2.3% and shifts atoms by up to 0.07 Å, which is averaged out in the structure that is given.", "Without a U, the gap in r²SCAN of a compound with moments on an open d shell can be several times too narrow.", "The ground state leaves out spin–orbit coupling, which is strong on Rh, and can change or remove the moments, and with them the order and any gap."]}}